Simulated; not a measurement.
{"formula": "Sc6CuIn2", "space_group": "P-62m", "property": "plasma frequency and Fermi velocity", "method": {"name": "r²SCAN", "program": "The DFT code and BoltzTraP2 26.3.1", "known_error": "In our tests on 28 metals, its plasma frequencies missed the measured ones by 13% in the median and were mostly too high, most of all in the magnets Fe and FeSn, at 1.7 and 2.6 times the measured."}, "notes": ["BoltzTraP2 interpolated the bands from 100 irreducible k-points. The sums over the Fermi surface are at 300 K, without spin–orbit coupling. The plasma frequency is Drude's, unscreened. All electrons are taken to have one mean free path λ, which isn't calculated. Correlations that make electrons heavier are left out.", "These are the figures of the magnetic order that is given, and can change much with that order.", "The remaining notes are on the crystal's structure and ground state.", "r²SCAN can give a metal moments that are too large, or that the real one lacks, and can choose the wrong order."], "caution": "Some of these results are doubtful; see the notes after them.", "structure": {"cell": {"a": 8.145, "c": 3.518}, "sites": [["Sc", "3f", 0.3943, 0, 0], ["Sc", "3g", 0.7537, 0, 0.5], ["Cu", "1a", 0, 0, 0], ["In", "2d", "1/3", "2/3", 0.5]], "relaxed_in": "r²SCAN", "starting_structure": "a calculated one from the Alexandria database"}, "values": {"plasma_frequency_eV": 3.1, "rms_fermi_velocity_1e5_m_per_s": 3.74, "resistivity_times_mean_free_path_1e-16_ohm_m2": 20.9, "lowest_plasma_frequency_eV": 1.4, "highest_plasma_frequency_eV": 4.98, "resistivity_times_mean_free_path_along_best_axis_1e-16_ohm_m2": 8.49, "resistivity_times_mean_free_path_along_worst_axis_1e-16_ohm_m2": 78.0, "spin_polarisation_of_current_percent": 14}, "ground_state": {"method": "r²SCAN", "program": "dft", "energy_above_hull_meV_per_atom": 20, "magnetic_order": "ferromagnetic"}, "notes_on_the_results": {"notes": ["The plasma frequency is 1.40 eV in the ab plane and 4.98 along c, with a root mean square of 3.10.", "The resistivity times λ is 78.0 × 10⁻¹⁶ Ω m² in the ab plane and 8.49 along c, with a harmonic mean of 20.9.", "The mean plasma frequency is 2.34 eV for the majority spin and 2.03 eV for the minority spin, which add in squares. In these sums the two spins have 0.49 and 0.10 states per eV and atom, with root-mean-square velocities of 3.10 and 5.96 × 10⁵ m/s. With one relaxation time, the current's spin polarisation is 14%, in favour of the majority spin.", "Its free electrons move almost only along one direction. Such a metal often opens a gap by a Peierls distortion, which needs a larger cell or less symmetry than the relaxation allows."]}, "run_times": {"this_property": ["r²SCAN single point with band energies, 3 runs (9 atoms, 504 k-points, spin-polarised): from 18 s (bands at 49 k-points) to 49 s (bands at 320 k-points) on 16 vCPUs (AMD EPYC), summing to 93 s.", "BoltzTraP2, band interpolation and Boltzmann transport, 2 runs (9 atoms, 14 bands): 3 s (49 irreducible k-points) and 5 s (100 irreducible k-points) on 4 vCPUs (AMD EPYC).", "Together these used 25 vCPU-minutes."]}}